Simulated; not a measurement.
{"formula": "Tm2O3", "space_group": "Ia-3", "property": "surface energy and band edges", "of": {"face": "(1 1 1)", "termination": "3 O, with 3 O at 0.25 Å and 3 O at 0.38 Å beneath it as cut"}, "method": {"name": "r²SCAN on a slab, with HSE06 for the band edges that are marked so", "program": "our DFT code", "known_error": "In our tests on ten faces, ionisation energies were on average 0.4 eV off in HSE06 and 0.8 in r²SCAN, and up to 1.1 and 1.7 too low (MgO), and seven faces' affinities 0.3 and 0.4 eV off on average, and up to 0.9 and 1.2; the surface energy is untested."}, "notes": ["The band edges are the crystal's own, and leave out the face's states in the gap.", "The cut breaks 12.8 Tm–O (2.20 to 2.29 Å) bonds per nm², for the two new faces together.", "The band edges leave out the 4f levels of Tm, which may really lie in the gap and set the ionisation energy or the affinity.", "The slab is bare and stoichiometric. A learned potential (PET-OMat) chose its cut and starting positions, from which r²SCAN relaxed it, with its middle held. A reconstruction may have been missed.", "The remaining notes are on the crystal's structure and ground state.", "Tm is calculated as trivalent, with its 4f electrons held in the core, so their moment and levels are left out. Its PAW file is pslibrary's, regenerated with an added f projector that was set by agreement with VASP.", "Tm's empty 4f level may really lie below the conduction band, and narrow the gap.", "The gap in r²SCAN is usually too narrow, unless a real 4f level lies inside it."], "caution": "The crystal's structure or ground state is in some doubt; see the notes after the results.", "values": {"surface_energy_J_per_m2": 1.19, "ionisation_energy_eV": 6.4, "electron_affinity_eV": 1.77, "ionisation_energy_hse06_eV": 7.08, "electron_affinity_hse06_eV": 1.45, "gap_at_face_eV": 3.61, "filled_surface_states_above_valence_top_eV": 0.57, "empty_surface_states_below_conduction_bottom_eV": 0.45, "tensile_surface_stress_averaged_over_directions_N_per_m": 0.9, "outer_atoms_move_out_from_slab_middle_A": {"O": -0.07}}, "structure": {"cell": {"a": 10.385}, "sites": [["Tm", "8a", 0, 0, 0], ["Tm", "24d", 0.2833, 0, 0.25], ["O", "48e", 0.0979, 0.1412, 0.6299]], "relaxed_in": "r²SCAN", "starting_structure": "a measured one from the Crystallography Open Database", "slab": {"atoms": 240, "thickness_A": 18.0, "surface_cell": {"a": 14.69, "b": 14.69, "gamma": 60.0}}}, "ground_state": {"method": "r²SCAN", "program": "our DFT code", "energy_above_hull_meV_per_atom": 0, "magnetic_order_without_4f_moments": "none"}, "notes_on_the_results": {"notes": ["The remaining notes are on the crystal's structure and ground state.", "Learned potentials relaxed some other structures of this formula and put them higher, and DFT didn't calculate them, so one may still be lower."]}, "run_times": {"this_property": ["The learned potential PET-OMat, first guess at the structure, which DFT may not use (40 atoms): 8 s on 4 vCPUs (Intel Xeon).", "The learned potential PET-OMat, screening and relaxations of candidate slabs, 7 runs: from 8 s (at most 128 atoms) to 3.6 min (at most 200 atoms, 5 faces) on 16 vCPUs (Intel Xeon), summing to 12 min.", "Our DFT code, r²SCAN relaxation in a fixed cell, 6 runs (cell with vacuum): from 33 s (80 atoms, 4 k-points, 5 steps) to 2.5 min (320 atoms, 2 k-points, 5 steps) on 16 vCPUs (AMD EPYC), summing to 8.0 min.", "Our DFT code, r²SCAN single point, 15 runs: from 12 s (40 atoms, 22 k-points) to 7.2 min (40 atoms, 504 k-points) on 16 vCPUs, summing to 27 min.", "Our DFT code, r²SCAN single point (40 atoms, 36 k-points): 65 s on 4 vCPUs (Intel Xeon).", "Our DFT code, r²SCAN single point (240 atoms, 21 k-points, cell with vacuum): 27 min on 32 vCPUs (Intel Xeon).", "Our DFT code, r²SCAN single point with band energies, 3 runs (cell with vacuum): from 2.6 min (120 atoms, 9 k-points, bands at 20 k-points) to 15 min (320 atoms, 2 k-points, bands at 9 k-points) on 16 vCPUs, summing to 21 min.", "Our DFT code, r²SCAN single point with band energies (40 atoms, 3×3×3 k-mesh, bands at 1 k-point): 21 s on 4 vCPUs (Intel Xeon).", "Our DFT code, HSE06 single point with band energies (40 atoms, 3×3×3 k-mesh, bands at 1 k-point): 2.5 min on 32 vCPUs (Intel Xeon).", "Our DFT code, HSE06 single point (160 atoms, 1 k-point, cell with vacuum): 20 min on 16 vCPUs (AMD EPYC).", "Our DFT code, HSE06 single point (80 atoms, 4 k-points, cell with vacuum): 51 min on 32 vCPUs (Intel Xeon).", "Our DFT code, HSE06 single point, out of memory (200 atoms, 2 k-points, cell with vacuum): 92 s on 16 vCPUs (AMD EPYC).", "Together these used 67 vCPU-hours.", "These runs were for 4 cuts of its faces together."]}}